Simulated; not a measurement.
{"formula": "FeRhPd2", "space_group": "P4mm", "property": "orbital make-up of the electronic states", "method": {"name": "r²SCAN, with Löwdin's projections of the states", "program": "our DFT code", "known_error": "In our tests on 61 crystals, our DFT code and VASP agreed within 0.05 eV on a centre and 1 point on a share nine times in ten, but another choice of orbitals often changes a share by 10 to 60% of itself, and typically moves a centre by 0.1 eV, or by 0.3 for an early metal's d and 0.7 for a metal's p."}, "notes": ["Our DFT code projects the states on free atoms' orbitals, made orthogonal by Löwdin's method, and our own script averages over energy, so counts and shares are approximate.", "A shell's centre is the mean energy of the middle 80% of its filled states, over all its element's atoms, and its marks are the means around their 10% and 90% points. Its count includes its share of the bonds, so a formally empty shell has one too.", "Energies are from the Fermi level, and states are counted down to −12 eV. A shell may have gaps between its marks, so its centre is a mean and needn't be a level. Weight in a distant band can pull a mark far out, and the centre too.", "Densities of states are of both spins, and are converged to about 5%, except beside narrow peaks and in dips. Those at the Fermi level are averaged over about 0.1 eV, so beside a steep edge they take in its tail.", "The rest of the states lies in shells that aren't named, such as most elements' outer s, or in no orbital, as between the atoms. Most metals' empty p shells aren't projected on, so their neighbours' counts and shares take in part of that weight.", "The remaining notes are on the crystal's structure and ground state.", "r²SCAN puts the magnetic metals Cr, Fe and Co too low in energy beside many of their compounds, so one that has been made can seem unstable, most of all where that element is among its competing phases.", "r²SCAN can give a metal moments that are too large, or that the real one lacks, and can choose the wrong order."], "caution": "The crystal's structure or ground state is in some doubt; see the notes after the results.", "values": {"filled_shells": {"Fe 3d": {"electrons_per_atom": 6.4, "centre_eV": -3.69, "lower_mark_eV": -5.5, "upper_mark_eV": -1.1}, "Rh 4d": {"electrons_per_atom": 8.3, "centre_eV": -2.61, "lower_mark_eV": -5.0, "upper_mark_eV": -0.6}, "Pd 4d": {"electrons_per_atom": 9.3, "centre_eV": -2.74, "lower_mark_eV": -4.8, "upper_mark_eV": -0.7}}, "states_at_the_fermi_level_per_eV_per_atom": 0.6, "mean_states_per_eV_per_atom_in_ranges_from_the_fermi_level": {"−1.5 to 0 eV": 1.36, "−0.3 to 0 eV": 0.77, "0 to 0.3 eV": 0.63, "0 to 1.5 eV": 0.72}, "shares_at_the_fermi_level_percent": {"Pd 4d": 36, "Rh 4d": 30, "Fe 3d": 18, "the rest": 17}, "states_at_the_fermi_level_per_eV_per_atom_of_its_element": {"Fe 3d": 0.43, "Rh 4d": 0.72, "Pd 4d": 0.43}}, "structure": {"cell": {"a": 2.806, "c": 7.24}, "sites": [["Fe", "1a", 0, 0, 0], ["Rh", "1b", 0.5, 0.5, 0.2194], ["Pd", "1a", 0, 0, 0.4884], ["Pd", "1b", 0.5, 0.5, 0.7634]], "relaxed_in": "r²SCAN", "starting_structure": "a calculated one from the Alexandria database"}, "ground_state": {"method": "r²SCAN", "program": "our DFT code", "energy_above_hull_meV_per_atom": 58, "magnetic_order": "ferromagnetic"}, "notes_on_the_results": {"notes": ["Within 1.5 eV of the Fermi level the density of states, per eV and atom and averaged over about 0.1 eV, is highest (1.79) at −0.50 eV. Within 1.5 eV of the Fermi level it is lowest (0.60) at the Fermi level.", "The remaining notes are on the crystal's structure and ground state.", "The ground state leaves out spin–orbit coupling, which is strong on Rh, and can change or remove the moments, and with them the order and any gap."]}, "run_times": {"this_property": ["Our DFT code, r²SCAN single point with density of states (4 atoms, 845 k-points, 4,761-point k-mesh for the density of states, spin-polarised): 83 s on 4 vCPUs (AMD EPYC)."]}}